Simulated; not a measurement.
{"formula": "La2ZnN2", "space_group": "I4/mmm", "property": "relaxed structure and formation energy", "method": {"name": "r²SCAN", "program": "dft", "known_error": "On compounds other than oxides and halides in our tests, it missed measured formation enthalpies by 0.06 eV per atom and volumes by 1.6% on average. Its competing phases and elements may have used any of our builds. Put on one zero, their energies agreed within 0.13 meV per atom in nine of ten, but about one magnetic run in fifty ended in another state."}, "notes": ["A learned potential took the relaxation's first steps, and DFT finished it. No distortion of lower symmetry was looked for, except any that an order of spins or orbitals brings, so the crystal may be unstable against one.", "The hull is built from a list of measured and predicted phases of these elements, in the same method. Most of those were relaxed by a learned potential and then loosely by DFT, which in a few left the potential's cell as it was.", "The states at the Fermi level are averaged over about 0.1 eV.", "The formation energy is relative to double hcp La, hcp Zn and N₂ molecules.", "Our list of phases has no other structure of this formula, so none was compared."], "values": {"formation_energy_eV_per_atom": -1.116, "energy_above_hull_meV_per_atom": 121, "cohesive_energy_eV_per_atom": 4.9, "band_gap_eV": 0.0, "states_at_fermi_level_per_eV_per_atom": 0.34, "unenhanced_sommerfeld_coefficient_mJ_per_K2_per_mol_of_atoms": 0.81, "density_g_per_cm3": 6.83, "volume_Å3_per_atom": 18.05, "magnetic_order": "none", "dimensions_of_bonding": 3, "is_polar": false, "nearest_neighbours_Å": {"Zn–N": 1.99, "La–N": 2.43}, "neighbours": {"La": "5 N (1 at 2.43 and 4 at 2.67 Å), 4 Zn at 3.28 Å and 9 La (4 at 3.66, 4 at 3.77 and 1 at 3.83 Å)", "Zn": "2 N at 1.99 Å (180° apart) and 8 La at 3.28 Å", "N": "1 Zn at 1.99 Å and 5 La (1 at 2.43 and 4 at 2.67 Å)"}, "shortest_distances_of_other_pairs_Å": {"Zn–Zn": 3.77}, "lowest_mixture_of_other_formulas": [{"formula": "LaN", "space_group": "I4mm", "share_of_atoms": 0.72, "formation_energy_eV_per_atom": -1.531, "structure_is_from": "our own calculations"}, {"formula": "LaZn13", "space_group": "Fm-3c", "share_of_atoms": 0.187, "formation_energy_eV_per_atom": -0.249, "structure_is_from": "the Materials Project"}, {"formula": "La2Zn2N3", "space_group": "C2/m", "share_of_atoms": 0.093, "formation_energy_eV_per_atom": -0.95, "structure_is_from": "Alexandria"}], "energy_above_that_mixture_meV_per_atom": 121}, "structure": {"cell": {"a": 3.773, "c": 12.681}, "sites": [["La", "4e", 0, 0, 0.349], ["Zn", "2a", 0, 0, 0], ["N", "4e", 0, 0, 0.1572]], "relaxed_in": "r²SCAN", "before_relaxation": {"source": "a calculated one from the Alexandria database", "space_group": "I4/mmm", "cell": {"a": 3.779, "c": 12.779}, "sites": [["La", "4e", 0, 0, 0.3477], ["Zn", "2a", 0, 0, 0], ["N", "4e", 0, 0, 0.1586]]}}, "notes_on_the_results": {"notes": ["Through its 5 N, La shares edges with 8 La, and corners with 4 La (La–N–La 177°). That count leaves out Zn.", "The LaN in the mixture lies 12 meV per atom below a measured form, which is in space group Fm-3m (COD 1537959).", "No lower state came from starting with parallel spins. The first, coarse run had moments, which died in the relaxation."]}, "run_times": {"relaxation_and_ground_state": ["The learned potential PET-MAD, first guess at the structure, which DFT may not use (5 atoms): 13 s on 4 vCPUs (AMD EPYC).", "r²SCAN single point, 5 runs (5 atoms): from 5 s (400 k-points, light settings) to 14 s (400 k-points, spin-polarised, light settings) on 4 vCPUs, summing to 41 s.", "r²SCAN relaxation, 3 runs (5 atoms): from 16 s (972 k-points, 5 steps) to 28 s (400 k-points, spin-polarised, 6 steps) on 4 vCPUs (AMD EPYC), summing to 69 s.", "r²SCAN single point with band energies (5 atoms, 512 k-points, bands at 210 k-points): 14 s on 4 vCPUs (AMD EPYC).", "Together these used 9.1 vCPU-minutes."]}}